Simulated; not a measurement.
{"formula": "K2Mo2O7", "space_group": "P-1", "property": "the electronic and static permittivities, Born charges and optical vibrations at Γ", "method": {"name": "the dielectric response, starting from the crystal as relaxed in r²SCAN", "program": "our DFT code", "run_in": "r²SCAN", "as_run": ["Our DFT code calculated the response to a field and the vibrations at Γ by perturbation theory in r²SCAN, for the relaxed crystal."], "by_quantity": ["birefringence: r²SCAN, of the electrons alone, at long wavelengths; in size", "refractive index: r²SCAN, of the electrons alone, at long wavelengths"], "in_general": "Perturbation theory gives the electronic permittivity and, except in most magnets, the Born charges. Where it can't take the ground state's functional, another stands in. Harmonic vibrations give the ions' part. Against measurements, r²SCAN's electronic permittivity was typically 5% off (HSE06's 2%), at worst 31% high or 66% low, and the top frequency 3%. Across 120 crystals, r²SCAN's static permittivity was typically 4% off below 20, and 21% above. Our DFT code gives the electrons' response and force constants. A repeat uses VASP. Our own scripts take slopes where runs give only forces or Berry phases, impose symmetry and sum rules, find the modes, and apply Gonze and Lee's formulas."}, "notes": ["Our DFT code calculated the response to a field and the vibrations at Γ by perturbation theory in r²SCAN, for the relaxed crystal."], "values": {"electronic_permittivity": 3.14, "static_permittivity": 10.4, "refractive_index": 1.773, "birefringence": 0.219, "lowest_optical_vibration_at_Γ_in_cm⁻¹": 46, "highest_vibration_at_Γ_without_the_longitudinal_shift_in_cm⁻¹": 949, "highest_vibration_at_Γ_with_the_longitudinal_shift_in_cm⁻¹": 957}, "structure": {"cell": {"a": 6.979, "b": 7.244, "c": 7.56, "alpha": 82.08, "beta": 68.34, "gamma": 85.66}, "sites": [["K", "2i", 0.1943, 0.3374, 0.3445], ["K", "2i", 0.2612, 0.8805, 0.0641], ["Mo", "2i", 0.2531, 0.4121, 0.8074], ["Mo", "2i", 0.3269, 0.8497, 0.5535], ["O", "2i", 0.0109, 0.5901, 0.1492], ["O", "2i", 0.1183, 0.9608, 0.7107], ["O", "2i", 0.2136, 0.708, 0.4531], ["O", "2i", 0.3232, 0.2703, 0.9814], ["O", "2i", 0.3511, 0.6494, 0.7665], ["O", "2i", 0.3789, 0.3142, 0.593], ["O", "2i", 0.4431, 0.0312, 0.3579]], "relaxed_in": "r²SCAN", "starting_structure": "a measured one from the Crystallography Open Database"}, "notes_on_the_results": {"notes": ["Electronic permittivity ε∞, with the ions held: principal values of 2.74, 3.19 and 3.51, with a mean of 3.14. Well below the gap and above the vibrations, the mean gives a refractive index of 1.773, and the birefringence is 0.219.", "Born charges in e, as means over directions, with their range over an element's sites: K +1.29 to +1.36, Mo +4.10 to +4.94, O −2.10 to −1.44.", "Static permittivity, with the ions free and the cell held: principal values of 6.45, 10.0 and 14.8, with a mean of 10.4. Of the 7.29 that the ions add to the mean, 1.14 comes from the vibration at 103 cm⁻¹ (kinetic energy 57% K, 32% O and 11% Mo), 1.13 from that at 81 cm⁻¹ (49% K, 32% O and 19% Mo) and 0.80 from that at 167 cm⁻¹ (75% O and 15% Mo). The lowest vibration that adds 0.1 or more is at 73 cm⁻¹ (57% K, 28% O and 14% Mo), and adds 0.69. The polar vibrations' mean frequency, weighted by what each adds and taken over inverse squares, is 112 cm⁻¹.", "Optical vibrations at Γ, without the longitudinal shift, run from 46 to 949 cm⁻¹, and number 63. The lowest one's kinetic energy is 41% K, 38% O and 22% Mo, and the highest one's 91% O. With the field that a long polar wave brings, the highest frequency in any direction is 957 cm⁻¹."]}, "run_times": {"this_calculation": ["Our DFT code, r²SCAN DFPT Γ-point phonons, permittivity and Born charges with their ground state (22 atoms, 36 k-points, further k-points of its own for the field's response): 40 s on 16 vCPUs (AMD EPYC)."]}}